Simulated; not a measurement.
{"material": "NiGa on Ge(111)", "family": "metallic compounds on silicon and germanium", "design": {"semiconductor": "Ge", "face": "(111)", "contact": "NiGa"}, "name": "NiGa on Ge(111)", "semiconductor": "Ge", "semiconductor_face": "(111)", "contact": "NiGa", "contact_structure": "CsCl type", "contact_space_group": "Pm-3m", "spin": "none, so any magnetic order is left out", "terminating_element": null, "segregated_element": null, "method": "Periodic cells of alternating semiconductor and contact, each with two interfaces and its own orientation of the contact, which takes the strain. The learned potential PET-MAD chose each cell's endings and arrangement. Our DFT code then relaxed all but the semiconductor's middle in r²SCAN (PAW, 480 eV). A barrier joins r²SCAN's Fermi level to the bulk's HSE06 band edges through the electrostatic potential in that middle, with spin–orbit coupling in the valence edge. It and the interface energy are means of the cell's two interfaces. The interface energy is against the bulk semiconductor and the strained contact, whose strain energy is the learned potential's, at the chemical potentials given, which are in the middle of any range that is left free, and against the pure element for any added atoms. That with no reservoir has each cell at the potentials that favour it least, of those that the two crystals allow. A relaxation has settled once its forces are under 0.12 eV/Å and the next step promises under 0.03 eV, or once they are under 0.35 eV/Å and two steps have gained under 0.03 eV.", "check_against_measurements": {"summary": "This method failed its comparison with measurements on such contacts. Against published barriers of 12 compound contacts on Si and Ge, half of them sputtered nitrides and most with one reading, it was 0.30 eV off (root mean square). The difference between two contacts was 0.36 eV off, which is worse than the 0.26 eV of predicting none, and had the right sign in only 7 of 18 pairs that differ by 0.2 eV or more. Three of the nitrides, including the worst miss, had an amorphous layer at the interface, which the calculation lacks, but it fails without them too. SiGe and interface energies are unchecked. So these values are this method's, and aren't known to be a real contact's.", "properties": {}}, "known_limit": "In the comparison with measurements, six of the seven contacts on Ge whose electron barriers were calculated under 0.35 eV measure 0.49 to 0.60 eV. So a low calculated electron barrier on Ge, or a high one for holes, is probably not a real contact's.", "notes": ["every interface is clean and at 0 K; the search lets the outer 3 to 4 Å of each crystal mix, which for a reactive metal can take up most or all of the contact, as that may be only 11 Å thick", "the search is short and can miss the lowest arrangement, and the barriers have no image lowering or band bending", "the k-mesh is shifted to leave out the zone's centre, so states at a band's very edge aren't sampled; a negative barrier means that the Fermi level lies in the band, and its size is rough", "VASP supplied the band edges' small steps from the k-mesh to the true extrema, and the spin–orbit shift"], "caution": "Some of these results are doubtful; see the notes after them.", "electron_barrier_eV": 0.53, "hole_barrier_eV": 0.13, "hse06_band_gap_eV": 0.65, "interface_energy_J_per_m2": 0.74, "interface_energy_with_no_reservoir_J_per_m2": 1.0, "values_are": "means over the cells", "cells_without_a_result": 0, "barrier_standard_error_eV": 0.07, "barrier_standard_error_is": "from the 0.14 eV by which such a contact's cells usually scatter", "chemical_potentials_against_the_elements_eV": {"Ge": 0.0, "Ni": -0.36, "Ga": -0.36}, "cells": [{"contact_face": "(111)", "contact_strains_percent": [-1.4, -1.4], "area_angstrom2": 41.8, "formula": "Ga21Ge44Ni25", "electron_barrier_eV": 0.35, "hole_barrier_eV": 0.3, "interface_energy_J_per_m2": 0.58, "rough_electron_barriers_at_the_semiconductors_upper_and_lower_faces_from_the_field_in_its_middle_eV": [0.25, 0.46], "k_mesh": [4, 4, 1], "largest_force_eV_per_angstrom": 0.046, "relaxation_settled": true, "thickest_mixed_layer_angstrom": 0.0, "contact_atoms": 46, "contact_atoms_over_3.6_angstrom_from_the_semiconductors": 28, "structure_from_the_learned_potential": {"lattice_angstrom": [[0.0, 6.951, 0.0], [-6.02, -3.476, 0.0], [2.005, 3.465, 36.763]], "species": ["Ga", "Ga", "Ga", "Ni", "Ni", "Ni", "Ga", "Ga", "Ga", "Ni", "Ni", "Ni", "Ge", "Ge", "Ge", "Ge", "Ge", "Ge", "Ge", "Ge", "Ge", "Ge", "Ge", "Ge", "Ge", "Ge", "Ge", "Ge", "Ge", "Ge", "Ge", "Ge", "Ge", "Ge", "Ge", "Ge", "Ge", "Ge", "Ge", "Ge", "Ge", "Ge", "Ge", "Ge", "Ge", "Ge", "Ge", "Ge", "Ge", "Ge", "Ge", "Ge", "Ge", "Ge", "Ge", "Ge", "Ni", "Ni", "Ni", "Ni", "Ga", "Ga", "Ga", "Ni", "Ni", "Ni", "Ga", "Ga", "Ga", "Ni", "Ni", "Ni", "Ga", "Ga", "Ga", "Ni", "Ni", "Ni", "Ga", "Ga", "Ga", "Ni", "Ni", "Ni", "Ga", "Ga", "Ga", "Ni", "Ni", "Ni"], "cartesian_positions_angstrom": [[-6.027, 1.164, -14.441], [-4.02, 4.64, -14.462], [-2.014, 1.164, -14.462], [-2.018, 3.478, -13.62], [-4.015, 0.002, -13.621], [-6.027, 3.486, -13.62], [-6.023, -1.149, -12.602], [-2.008, 5.8, -12.602], [-4.018, 2.324, -12.602], [-6.022, 1.167, -11.994], [-4.015, 4.643, -12.005], [-2.009, 1.167, -12.005], [-2.009, 3.482, -11.083], [-6.02, 3.485, -11.083], [-4.012, 0.007, -11.083], [-4.006, 0.001, -8.618], [-6.013, 3.477, -8.618], [-2.0, 3.476, -8.618], [-6.014, 1.159, -7.793], [-4.007, 4.635, -7.792], [-2.0, 1.159, -7.792], [-2.007, 1.158, -5.325], [-4.013, -2.317, -5.325], [0.0, 4.634, -5.325], [0.0, 2.317, -4.506], [-2.007, 5.793, -4.506], [-4.013, 2.317, -4.506], [0.0, 2.317, -2.048], [-2.007, -1.158, -2.048], [-4.013, 2.317, -2.048], [-4.013, 0.0, -1.229], [0.0, 6.951, -1.229], [-2.007, 3.476, -1.229], [-4.013, 0.0, 1.229], [0.0, 0.0, 1.229], [-2.007, 3.476, 1.229], [-2.007, 1.158, 2.048], [-4.013, 4.634, 2.048], [0.0, 4.634, 2.048], [-2.007, 1.158, 4.506], [-4.013, -2.317, 4.506], [0.0, 4.634, 4.506], [0.0, 2.317, 5.325], [-2.007, 5.793, 5.325], [-4.013, 2.317, 5.325], [-2.02, 5.79, 7.79], [-6.019, -1.163, 7.792], [-4.019, 2.325, 7.791], [-2.011, 3.475, 8.622], [-4.02, 0.002, 8.623], [-0.008, 6.95, 8.624], [-2.349, 3.692, 11.027], [-4.011, -0.39, 11.029], [-5.696, 3.678, 11.03], [-2.018, 1.156, 12.036], [-6.032, 1.157, 12.035], [-4.025, 4.636, 12.313], [-1.845, 3.36, 13.222], [-4.033, 0.204, 13.226], [-0.188, 6.844, 13.226], [-2.181, 5.695, 13.848], [-4.028, 2.496, 13.854], [-5.874, -1.255, 13.854], [-2.021, 1.15, 14.608], [-0.019, 4.629, 14.608], [-4.027, 4.628, 14.937], [-1.976, 3.443, 15.646], [-4.026, 0.044, 15.648], [-0.053, 6.921, 15.649], [-4.023, 2.341, 16.486], [0.014, 2.297, 16.486], [-2.042, 5.772, 16.478], [-2.017, 1.151, 17.241], [-4.022, 4.629, 17.357], [-0.01, 4.628, 17.241], [-0.04, 6.927, 18.152], [-1.984, 3.45, 18.15], [-4.023, 0.03, 18.151], [-4.022, 2.325, 18.994], [0.003, 2.304, 18.994], [-2.028, 5.779, 18.991], [-2.015, 1.152, 19.781], [-4.021, 4.629, 19.832], [-0.009, 4.629, 19.781], [-0.016, 6.941, 20.654], [-2.008, 3.465, 20.654], [-4.022, 0.003, 20.654], [-4.022, 2.317, 21.538], [-0.004, 2.309, 21.539], [-2.021, 5.785, 21.537]]}, "structure_relaxed_in_r2scan": {"lattice_angstrom": [[0.0, 6.951, 0.0], [-6.02, -3.476, 0.0], [2.015, 3.457, 36.78]], "species": ["Ga", "Ga", "Ga", "Ni", "Ni", "Ni", "Ga", "Ga", "Ga", "Ni", "Ni", "Ni", "Ge", "Ge", "Ge", "Ge", "Ge", "Ge", "Ge", "Ge", "Ge", "Ge", "Ge", "Ge", "Ge", "Ge", "Ge", "Ge", "Ge", "Ge", "Ge", "Ge", "Ge", "Ge", "Ge", "Ge", "Ge", "Ge", "Ge", "Ge", "Ge", "Ge", "Ge", "Ge", "Ge", "Ge", "Ge", "Ge", "Ge", "Ge", "Ge", "Ge", "Ge", "Ge", "Ge", "Ge", "Ni", "Ni", "Ni", "Ni", "Ga", "Ga", "Ga", "Ni", "Ni", "Ni", "Ga", "Ga", "Ga", "Ni", "Ni", "Ni", "Ga", "Ga", "Ga", "Ni", "Ni", "Ni", "Ga", "Ga", "Ga", "Ni", "Ni", "Ni", "Ga", "Ga", "Ga", "Ni", "Ni", "Ni"], "cartesian_positions_angstrom": [[-6.022, 1.164, -14.458], [-4.026, 4.638, -14.475], [-2.015, 1.172, -14.476], [-2.009, 3.482, -13.548], [-3.993, -0.01, -13.546], [-6.024, 3.48, -13.548], [-6.023, -1.152, -12.65], [-2.008, 5.796, -12.627], [-4.019, 2.321, -12.653], [-6.028, 1.166, -11.999], [-4.026, 4.639, -12.006], [-2.016, 1.171, -12.007], [-2.04, 3.487, -11.06], [-6.045, 3.502, -11.06], [-4.045, 0.022, -11.061], [-4.016, 0.003, -8.598], [-6.024, 3.479, -8.598], [-2.009, 3.48, -8.597], [-6.014, 1.157, -7.787], [-4.009, 4.633, -7.787], [-2.001, 1.158, -7.787], [-2.007, 1.158, -5.325], [-4.013, -2.317, -5.325], [0.0, 4.634, -5.325], [0.0, 2.317, -4.506], [-2.007, 5.793, -4.506], [-4.013, 2.317, -4.506], [0.0, 2.317, -2.048], [-2.007, -1.158, -2.048], [-4.013, 2.317, -2.048], [-4.013, 0.0, -1.229], [0.0, 6.951, -1.229], [-2.007, 3.476, -1.229], [-4.013, 0.0, 1.229], [0.0, 0.0, 1.229], [-2.007, 3.476, 1.229], [-2.007, 1.158, 2.048], [-4.013, 4.634, 2.048], [0.0, 4.634, 2.048], [-2.007, 1.158, 4.506], [-4.013, -2.317, 4.506], [0.0, 4.634, 4.506], [0.0, 2.317, 5.325], [-2.007, 5.793, 5.325], [-4.013, 2.317, 5.325], [-2.015, 5.783, 7.787], [-6.01, -1.168, 7.792], [-4.012, 2.325, 7.788], [-1.992, 3.463, 8.606], [-4.002, -0.0, 8.608], [0.002, 6.936, 8.609], [-2.31, 3.662, 11.017], [-3.948, -0.415, 11.006], [-5.634, 3.633, 11.007], [-2.049, 1.185, 12.015], [-6.069, 1.176, 12.014], [-4.005, 4.628, 12.274], [-1.863, 3.374, 13.248], [-4.077, 0.196, 13.188], [-0.206, 6.893, 13.188], [-2.178, 5.717, 13.853], [-4.042, 2.487, 13.861], [-5.903, -1.235, 13.888], [-2.05, 1.153, 14.574], [-0.031, 4.658, 14.569], [-4.042, 4.64, 14.904], [-1.977, 3.447, 15.649], [-4.034, 0.042, 15.64], [-0.053, 6.931, 15.64], [-4.017, 2.332, 16.484], [0.014, 2.298, 16.519], [-2.03, 5.774, 16.471], [-2.016, 1.145, 17.229], [-4.014, 4.626, 17.33], [-0.004, 4.632, 17.228], [-0.039, 6.928, 18.177], [-1.97, 3.443, 18.172], [-4.023, 0.03, 18.177], [-4.02, 2.329, 19.003], [0.006, 2.303, 19.018], [-2.03, 5.776, 18.998], [-2.02, 1.149, 19.763], [-4.025, 4.631, 19.82], [-0.011, 4.634, 19.763], [-0.014, 6.94, 20.688], [-2.003, 3.463, 20.686], [-4.02, 0.002, 20.687], [-4.014, 2.314, 21.556], [0.002, 2.306, 21.581], [-2.014, 5.78, 21.553]]}}, {"contact_face": "(111)", "contact_strains_percent": [-1.4, -1.4], "area_angstrom2": 41.8, "formula": "Ga21Ge42Ni24", "electron_barrier_eV": 0.48, "hole_barrier_eV": 0.17, "interface_energy_J_per_m2": 0.58, "k_mesh": [4, 4, 1], "largest_force_eV_per_angstrom": 0.044, "relaxation_settled": true, "thickest_mixed_layer_angstrom": 0.0, "contact_atoms": 45, "contact_atoms_over_3.6_angstrom_from_the_semiconductors": 27, "structure_from_the_learned_potential": {"lattice_angstrom": [[0.0, 6.951, 0.0], [-6.02, -3.476, 0.0], [1.995, 1.168, 35.546]], "species": ["Ga", "Ga", "Ga", "Ni", "Ni", "Ni", "Ga", "Ga", "Ga", "Ni", "Ni", "Ni", "Ge", "Ge", "Ge", "Ge", "Ge", "Ge", "Ge", "Ge", "Ge", "Ge", "Ge", "Ge", "Ge", "Ge", "Ge", "Ge", "Ge", "Ge", "Ge", "Ge", "Ge", "Ge", "Ge", "Ge", "Ge", "Ge", "Ge", "Ge", "Ge", "Ge", "Ge", "Ge", "Ge", "Ge", "Ge", "Ge", "Ge", "Ge", "Ge", "Ge", "Ge", "Ge", "Ni", "Ni", "Ni", "Ga", "Ga", "Ga", "Ni", "Ni", "Ni", "Ga", "Ga", "Ga", "Ni", "Ni", "Ni", "Ga", "Ga", "Ga", "Ni", "Ni", "Ni", "Ga", "Ga", "Ga", "Ni", "Ni", "Ni", "Ga", "Ga", "Ga", "Ni", "Ni", "Ni"], "cartesian_positions_angstrom": [[-4.009, 2.319, -14.442], [-6.016, -1.157, -14.442], [-2.003, 5.794, -14.443], [-2.002, 3.477, -13.605], [-4.009, 0.001, -13.605], [-6.015, 3.477, -13.605], [-4.005, 4.637, -12.596], [-6.012, 1.161, -12.596], [-1.999, 1.161, -12.596], [-4.005, 2.32, -11.985], [-6.011, -1.156, -11.985], [-1.998, 5.795, -11.985], [-6.01, 3.479, -11.073], [-4.003, 0.003, -11.073], [-1.997, 3.479, -11.073], [-4.008, 0.0, -8.617], [-6.015, 3.475, -8.616], [-2.002, 3.476, -8.617], [-6.016, 1.158, -7.789], [-2.002, 1.158, -7.79], [-4.009, 4.634, -7.79], [-2.007, 1.158, -5.325], [-4.013, -2.317, -5.325], [0.0, 4.634, -5.325], [0.0, 2.317, -4.506], [-2.007, 5.793, -4.506], [-4.013, 2.317, -4.506], [0.0, 2.317, -2.048], [-2.007, -1.158, -2.048], [-4.013, 2.317, -2.048], [-4.013, 0.0, -1.229], [0.0, 6.951, -1.229], [-2.007, 3.476, -1.229], [-4.013, 0.0, 1.229], [0.0, 0.0, 1.229], [-2.007, 3.476, 1.229], [-2.007, 1.158, 2.048], [-4.013, 4.634, 2.048], [0.0, 4.634, 2.048], [-2.007, 1.158, 4.506], [-4.013, -2.317, 4.506], [0.0, 4.634, 4.506], [0.0, 2.317, 5.325], [-2.007, 5.793, 5.325], [-4.013, 2.317, 5.325], [-4.019, 2.317, 7.79], [-6.026, -1.159, 7.789], [-2.013, 5.792, 7.789], [-4.02, -0.001, 8.616], [-6.026, 3.475, 8.616], [-2.013, 3.475, 8.616], [-2.016, 3.486, 11.073], [-6.029, -3.465, 11.073], [-4.022, 0.011, 11.073], [-6.03, 1.169, 11.986], [-2.017, 1.169, 11.986], [-4.024, -2.306, 11.986], [-4.024, 2.326, 12.6], [-6.031, -1.149, 12.6], [-2.017, -1.149, 12.6], [-6.033, -3.469, 13.608], [-2.019, 3.482, 13.608], [-4.026, 0.006, 13.608], [-6.031, 1.166, 14.445], [-4.024, -2.31, 14.445], [-2.018, 1.166, 14.445], [-4.024, 2.323, 15.222], [-2.018, -1.152, 15.222], [-6.031, -1.152, 15.222], [-2.016, 3.483, 16.097], [-6.03, -3.468, 16.097], [-4.023, 0.007, 16.097], [-6.029, 1.166, 16.954], [-4.022, -2.31, 16.954], [-2.015, 1.166, 16.954], [-4.021, 2.325, 17.774], [-2.015, -1.15, 17.775], [-6.028, -1.15, 17.775], [-2.015, 3.484, 18.595], [-6.028, -3.467, 18.594], [-4.021, 0.009, 18.595], [-6.028, 1.168, 19.451], [-4.021, -2.307, 19.451], [-2.014, 1.168, 19.451], [-4.022, 2.328, 20.328], [-2.015, -1.148, 20.328], [-6.028, -1.148, 20.328]]}, "structure_relaxed_in_r2scan": {"lattice_angstrom": [[0.0, 6.951, 0.0], [-6.02, -3.476, 0.0], [2.023, 1.147, 35.539]], "species": ["Ga", "Ga", "Ga", "Ni", "Ni", "Ni", "Ga", "Ga", "Ga", "Ni", "Ni", "Ni", "Ge", "Ge", "Ge", "Ge", "Ge", "Ge", "Ge", "Ge", "Ge", "Ge", "Ge", "Ge", "Ge", "Ge", "Ge", "Ge", "Ge", "Ge", "Ge", "Ge", "Ge", "Ge", "Ge", "Ge", "Ge", "Ge", "Ge", "Ge", "Ge", "Ge", "Ge", "Ge", "Ge", "Ge", "Ge", "Ge", "Ge", "Ge", "Ge", "Ge", "Ge", "Ge", "Ni", "Ni", "Ni", "Ga", "Ga", "Ga", "Ni", "Ni", "Ni", "Ga", "Ga", "Ga", "Ni", "Ni", "Ni", "Ga", "Ga", "Ga", "Ni", "Ni", "Ni", "Ga", "Ga", "Ga", "Ni", "Ni", "Ni", "Ga", "Ga", "Ga", "Ni", "Ni", "Ni"], "cartesian_positions_angstrom": [[-4.006, 2.32, -14.448], [-6.013, -1.155, -14.448], [-2.0, 5.796, -14.448], [-1.996, 3.477, -13.542], [-4.003, 0.001, -13.542], [-6.009, 3.477, -13.542], [-3.998, 4.634, -12.604], [-6.004, 1.158, -12.604], [-1.991, 1.159, -12.604], [-3.991, 2.314, -11.978], [-5.998, -1.162, -11.978], [-1.984, 5.79, -11.978], [-5.981, 3.463, -11.056], [-3.974, -0.012, -11.056], [-1.968, 3.463, -11.056], [-4.005, -0.004, -8.602], [-6.011, 3.472, -8.602], [-1.998, 3.472, -8.602], [-6.004, 1.151, -7.793], [-1.99, 1.151, -7.793], [-3.997, 4.627, -7.793], [-2.007, 1.158, -5.325], [-4.013, -2.317, -5.325], [0.0, 4.634, -5.325], [0.0, 2.317, -4.506], [-2.007, 5.793, -4.506], [-4.013, 2.317, -4.506], [0.0, 2.317, -2.048], [-2.007, -1.158, -2.048], [-4.013, 2.317, -2.048], [-4.013, 0.0, -1.229], [0.0, 6.951, -1.229], [-2.007, 3.476, -1.229], [-4.013, 0.0, 1.229], [0.0, 0.0, 1.229], [-2.007, 3.476, 1.229], [-2.007, 1.158, 2.048], [-4.013, 4.634, 2.048], [0.0, 4.634, 2.048], [-2.007, 1.158, 4.506], [-4.013, -2.317, 4.506], [0.0, 4.634, 4.506], [0.0, 2.317, 5.325], [-2.007, 5.793, 5.325], [-4.013, 2.317, 5.325], [-4.024, 2.323, 7.792], [-6.031, -1.152, 7.792], [-2.017, 5.799, 7.792], [-4.016, 0.003, 8.6], [-6.023, 3.478, 8.6], [-2.01, 3.478, 8.6], [-2.04, 3.495, 11.052], [-6.053, -3.456, 11.052], [-4.047, 0.02, 11.052], [-6.037, 1.169, 11.974], [-2.024, 1.169, 11.974], [-4.03, -2.306, 11.974], [-4.025, 2.325, 12.602], [-6.032, -1.15, 12.602], [-2.018, -1.15, 12.602], [-6.029, -3.468, 13.54], [-2.015, 3.483, 13.54], [-4.022, 0.008, 13.54], [-6.03, 1.167, 14.446], [-4.023, -2.309, 14.446], [-2.016, 1.167, 14.446], [-4.019, 2.324, 15.18], [-2.013, -1.152, 15.18], [-6.026, -1.152, 15.18], [-2.011, 3.482, 16.073], [-6.024, -3.47, 16.073], [-4.018, 0.006, 16.073], [-6.018, 1.162, 16.961], [-4.012, -2.314, 16.961], [-2.005, 1.162, 16.961], [-4.011, 2.32, 17.769], [-2.005, -1.156, 17.769], [-6.018, -1.156, 17.769], [-2.005, 3.478, 18.576], [-6.018, -3.473, 18.576], [-4.011, 0.002, 18.576], [-6.009, 1.157, 19.464], [-4.002, -2.319, 19.464], [-1.996, 1.157, 19.464], [-3.998, 2.313, 20.358], [-1.991, -1.163, 20.357], [-6.004, -1.163, 20.358]]}}, {"contact_face": "(100)", "contact_strains_percent": [2.5, -1.4], "area_angstrom2": 83.7, "formula": "Ga40Ge89Ni50", "electron_barrier_eV": 0.64, "hole_barrier_eV": 0.01, "interface_energy_J_per_m2": 0.84, "k_mesh": [4, 4, 1], "largest_force_eV_per_angstrom": 0.086, "relaxation_settled": true, "thickest_mixed_layer_angstrom": 0.0, "contact_atoms": 90, "contact_atoms_over_3.6_angstrom_from_the_semiconductors": 53, "structure_from_the_learned_potential": {"lattice_angstrom": [[-8.027, 0.0, 0.0], [2.007, -10.427, 0.0], [2.135, -2.706, 36.491]], "species": ["Ni", "Ni", "Ni", "Ni", "Ni", "Ni", "Ni", "Ni", "Ni", "Ni", "Ga", "Ga", "Ga", "Ga", "Ga", "Ga", "Ga", "Ga", "Ga", "Ga", "Ni", "Ni", "Ni", "Ni", "Ni", "Ni", "Ni", "Ni", "Ni", "Ni", "Ge", "Ge", "Ge", "Ge", "Ge", "Ge", "Ge", "Ge", "Ge", "Ge", "Ge", "Ge", "Ge", "Ge", "Ge", "Ge", "Ge", "Ge", "Ge", "Ge", "Ge", "Ge", "Ge", "Ge", "Ge", "Ge", "Ge", "Ge", "Ge", "Ge", "Ge", "Ge", "Ge", "Ge", "Ge", "Ge", "Ge", "Ge", "Ge", "Ge", "Ge", "Ge", "Ge", "Ge", "Ge", "Ge", "Ge", "Ge", "Ge", "Ge", "Ge", "Ge", "Ge", "Ge", "Ge", "Ge", "Ge", "Ge", "Ge", "Ge", "Ge", "Ge", "Ge", "Ge", "Ge", "Ge", "Ge", "Ge", "Ge", "Ge", "Ge", "Ge", "Ge", "Ge", "Ge", "Ge", "Ge", "Ge", "Ge", "Ge", "Ge", "Ge", "Ge", "Ge", "Ge", "Ge", "Ge", "Ge", "Ge", "Ni", "Ni", "Ni", "Ni", "Ni", "Ni", "Ni", "Ni", "Ni", "Ni", "Ga", "Ga", "Ga", "Ga", "Ga", "Ga", "Ga", "Ga", "Ga", "Ga", "Ni", "Ni", "Ni", "Ni", "Ni", "Ni", "Ni", "Ni", "Ni", "Ni", "Ga", "Ga", "Ga", "Ga", "Ga", "Ga", "Ga", "Ga", "Ga", "Ga", "Ni", "Ni", "Ni", "Ni", "Ni", "Ni", "Ni", "Ni", "Ni", "Ni", "Ga", "Ga", "Ga", "Ga", "Ga", "Ga", "Ga", "Ga", "Ga", "Ga"], "cartesian_positions_angstrom": [[-5.956, -2.712, -15.488], [-4.004, -0.501, -15.504], [0.046, -0.581, -15.509], [-4.005, -8.856, -15.48], [-1.973, -2.669, -15.433], [-0.029, -8.818, -15.435], [-2.019, -6.766, -15.364], [0.038, -4.795, -15.374], [-6.055, -6.855, -15.369], [-4.054, -4.731, -15.3], [-1.989, -0.488, -14.116], [0.172, -2.703, -14.021], [-5.989, -0.627, -14.074], [-6.013, -8.944, -14.052], [-2.05, -8.758, -13.971], [-2.01, -4.689, -13.951], [-4.019, -6.908, -13.916], [-6.052, -4.795, -13.873], [-4.044, -2.634, -13.938], [-0.001, -6.801, -13.867], [-3.964, -0.344, -12.783], [-1.832, -2.509, -12.784], [0.003, -0.578, -12.768], [-4.159, -5.074, -12.375], [-0.027, -8.903, -12.422], [-4.135, -9.275, -12.325], [-5.954, -7.239, -12.319], [-0.028, -4.626, -12.277], [-1.91, -6.42, -12.208], [-4.057, -2.63, -11.584], [-5.708, -0.957, -11.197], [0.002, -2.394, -11.208], [-5.927, -4.028, -11.152], [-2.262, -4.226, -11.138], [-2.33, -0.823, -11.084], [-2.042, -8.87, -11.112], [-6.126, -9.349, -11.042], [0.127, -6.742, -11.037], [-3.979, -7.043, -11.027], [-2.003, -10.351, -8.819], [0.005, -2.3, -7.932], [-2.032, -3.532, -8.701], [-5.987, -3.556, -8.669], [-6.024, -10.296, -8.673], [0.014, -6.944, -8.57], [-4.009, -6.977, -8.555], [-4.012, -2.286, -7.858], [-0.03, -9.264, -7.767], [-3.981, -9.285, -7.76], [-2.003, -5.796, -7.766], [-6.006, -5.811, -7.748], [0.0, -2.317, -5.325], [0.0, -9.268, -5.325], [-4.013, -2.317, -5.325], [-4.013, -9.268, -5.325], [-6.02, -5.793, -5.325], [-2.007, -5.793, -5.325], [-6.02, -1.158, -4.506], [-6.02, -8.11, -4.506], [-2.007, -1.158, -4.506], [-2.007, -8.11, -4.506], [-4.013, -4.634, -4.506], [0.0, -4.634, -4.506], [-6.02, -1.158, -2.048], [-6.02, -8.11, -2.048], [-2.007, -1.158, -2.048], [-2.007, -8.11, -2.048], [-4.013, -4.634, -2.048], [0.0, -4.634, -2.048], [-4.013, 0.0, -1.229], [-4.013, -6.951, -1.229], [0.0, 0.0, -1.229], [0.0, -6.951, -1.229], [-2.007, -3.476, -1.229], [-6.02, -3.476, -1.229], [-4.013, 0.0, 1.229], [-4.013, -6.951, 1.229], [0.0, 0.0, 1.229], [0.0, -6.951, 1.229], [-2.007, -3.476, 1.229], [-6.02, -3.476, 1.229], [0.0, -9.268, 2.048], [-2.007, -5.793, 2.048], [-4.013, -9.268, 2.048], [-6.02, -5.793, 2.048], [0.0, -2.317, 2.048], [-4.013, -2.317, 2.048], [0.0, -9.268, 4.506], [-2.007, -5.793, 4.506], [-4.013, -9.268, 4.506], [-6.02, -5.793, 4.506], [0.0, -2.317, 4.506], [-4.013, -2.317, 4.506], [-6.02, -8.11, 5.325], [0.0, -4.634, 5.325], [-2.007, -8.11, 5.325], [-4.013, -4.634, 5.325], [-6.02, -1.158, 5.325], [-2.007, -1.158, 5.325], [-6.004, -8.098, 7.742], [-2.004, -8.077, 7.755], [0.017, -4.608, 7.774], [-4.07, -4.626, 7.809], [-6.016, -1.139, 7.835], [0.027, -6.95, 8.552], [-4.023, -6.956, 8.614], [-2.003, -10.358, 8.626], [-6.001, -10.359, 8.64], [-2.029, -3.611, 8.766], [-1.996, -1.203, 7.916], [-6.061, -3.427, 8.806], [0.127, -7.221, 10.997], [-1.879, -4.965, 11.013], [-2.084, -9.764, 11.038], [-4.091, -7.119, 11.092], [0.69, -3.33, 11.115], [-5.891, -9.903, 11.093], [-4.244, -3.149, 11.14], [-1.846, -1.4, 11.138], [-1.968, -7.516, 12.206], [-0.026, -9.372, 12.187], [-6.019, -7.715, 12.337], [0.065, -5.272, 12.412], [-3.774, -5.138, 12.463], [-3.958, -9.333, 12.387], [0.186, -1.452, 12.521], [-3.817, -1.176, 12.57], [-1.847, -3.261, 12.743], [-5.832, -3.28, 12.864], [-5.88, -5.497, 13.73], [-5.871, -1.088, 13.859], [0.062, -7.451, 13.844], [-1.901, -9.469, 13.879], [-3.894, -7.387, 13.874], [-5.946, -9.603, 13.887], [-1.862, -5.397, 13.959], [-1.836, -1.13, 13.951], [-3.825, -3.224, 14.083], [0.152, -3.337, 14.079], [-5.92, -7.467, 15.269], [-3.907, -9.483, 15.315], [0.178, -5.458, 15.334], [-3.908, -5.4, 15.345], [0.16, -1.159, 15.37], [-3.877, -1.079, 15.366], [0.099, -9.495, 15.34], [-1.887, -7.436, 15.359], [-1.838, -3.257, 15.477], [-5.853, -3.301, 15.48], [-1.856, -5.365, 16.787], [-1.871, -1.144, 16.79], [-3.857, -3.263, 16.826], [-5.878, -5.405, 16.78], [0.139, -7.453, 16.785], [-1.902, -9.484, 16.785], [-5.878, -1.164, 16.768], [0.166, -3.295, 16.824], [-3.913, -7.451, 16.773], [-5.906, -9.503, 16.769], [-3.86, -5.408, 18.221], [-3.886, -1.115, 18.199], [-5.867, -3.285, 18.214], [0.155, -5.404, 18.244], [-1.879, -7.431, 18.2], [-3.906, -9.525, 18.207], [0.138, -1.144, 18.192], [-1.84, -3.258, 18.203], [-5.896, -7.464, 18.239], [0.108, -9.489, 18.22], [-1.838, -5.361, 19.648], [-1.873, -1.138, 19.616], [-3.854, -3.262, 19.598], [-5.864, -5.396, 19.642], [0.112, -7.445, 19.686], [-1.9, -9.476, 19.668], [-5.899, -1.175, 19.624], [0.151, -3.256, 19.624], [-3.868, -7.487, 19.659], [-5.907, -9.509, 19.65]]}, "structure_relaxed_in_r2scan": {"lattice_angstrom": [[-8.027, 0.0, 0.0], [2.007, -10.427, 0.0], [2.135, -2.72, 36.517]], "species": ["Ni", "Ni", "Ni", "Ni", "Ni", "Ni", "Ni", "Ni", "Ni", "Ni", "Ga", "Ga", "Ga", "Ga", "Ga", "Ga", "Ga", "Ga", "Ga", "Ga", "Ni", "Ni", "Ni", "Ni", "Ni", "Ni", "Ni", "Ni", "Ni", "Ni", "Ge", "Ge", "Ge", "Ge", "Ge", "Ge", "Ge", "Ge", "Ge", "Ge", "Ge", "Ge", "Ge", "Ge", "Ge", "Ge", "Ge", "Ge", "Ge", "Ge", "Ge", "Ge", "Ge", "Ge", "Ge", "Ge", "Ge", "Ge", "Ge", "Ge", "Ge", "Ge", "Ge", "Ge", "Ge", "Ge", "Ge", "Ge", "Ge", "Ge", "Ge", "Ge", "Ge", "Ge", "Ge", "Ge", "Ge", "Ge", "Ge", "Ge", "Ge", "Ge", "Ge", "Ge", "Ge", "Ge", "Ge", "Ge", "Ge", "Ge", "Ge", "Ge", "Ge", "Ge", "Ge", "Ge", "Ge", "Ge", "Ge", "Ge", "Ge", "Ge", "Ge", "Ge", "Ge", "Ge", "Ge", "Ge", "Ge", "Ge", "Ge", "Ge", "Ge", "Ge", "Ge", "Ge", "Ge", "Ge", "Ge", "Ni", "Ni", "Ni", "Ni", "Ni", "Ni", "Ni", "Ni", "Ni", "Ni", "Ga", "Ga", "Ga", "Ga", "Ga", "Ga", "Ga", "Ga", "Ga", "Ga", "Ni", "Ni", "Ni", "Ni", "Ni", "Ni", "Ni", "Ni", "Ni", "Ni", "Ga", "Ga", "Ga", "Ga", "Ga", "Ga", "Ga", "Ga", "Ga", "Ga", "Ni", "Ni", "Ni", "Ni", "Ni", "Ni", "Ni", "Ni", "Ni", "Ni", "Ga", "Ga", "Ga", "Ga", "Ga", "Ga", "Ga", "Ga", "Ga", "Ga"], "cartesian_positions_angstrom": [[-5.958, -2.728, -15.493], [-4.009, -0.447, -15.503], [0.051, -0.585, -15.502], [-4.0, -8.85, -15.457], [-1.959, -2.68, -15.437], [-0.036, -8.81, -15.4], [-2.004, -6.74, -15.319], [0.04, -4.802, -15.334], [-6.042, -6.876, -15.334], [-4.068, -4.756, -15.281], [-1.993, -0.511, -14.107], [0.188, -2.706, -14.004], [-5.986, -0.648, -14.07], [-6.006, -8.963, -14.048], [-2.03, -8.734, -13.948], [-2.018, -4.686, -13.941], [-4.026, -6.908, -13.876], [-6.052, -4.812, -13.841], [-4.032, -2.615, -13.974], [0.001, -6.83, -13.811], [-3.991, -0.326, -12.794], [-1.821, -2.55, -12.814], [0.016, -0.58, -12.771], [-4.188, -5.078, -12.334], [0.039, -9.033, -12.365], [-4.11, -9.231, -12.353], [-5.976, -7.34, -12.259], [-0.037, -4.658, -12.27], [-1.962, -6.38, -12.19], [-4.071, -2.618, -11.644], [-5.745, -0.966, -11.205], [-0.034, -2.403, -11.205], [-5.948, -3.981, -11.146], [-2.281, -4.205, -11.124], [-2.366, -0.854, -11.087], [-2.021, -8.863, -11.106], [-6.064, -9.408, -11.002], [0.079, -6.808, -11.053], [-3.984, -7.068, -11.021], [-2.0, -10.38, -8.81], [0.006, -2.31, -7.903], [-2.028, -3.525, -8.69], [-5.994, -3.548, -8.653], [-6.013, -10.308, -8.623], [0.01, -6.948, -8.574], [-4.001, -6.97, -8.55], [-4.015, -2.298, -7.85], [-0.035, -9.269, -7.77], [-3.966, -9.281, -7.759], [-1.996, -5.793, -7.766], [-6.008, -5.814, -7.756], [0.0, -2.317, -5.325], [0.0, -9.268, -5.325], [-4.013, -2.317, -5.325], [-4.013, -9.268, -5.325], [-6.02, -5.793, -5.325], [-2.007, -5.793, -5.325], [-6.02, -1.158, -4.506], [-6.02, -8.11, -4.506], [-2.007, -1.158, -4.506], [-2.007, -8.11, -4.506], [-4.013, -4.634, -4.506], [0.0, -4.634, -4.506], [-6.02, -1.158, -2.048], [-6.02, -8.11, -2.048], [-2.007, -1.158, -2.048], [-2.007, -8.11, -2.048], [-4.013, -4.634, -2.048], [0.0, -4.634, -2.048], [-4.013, 0.0, -1.229], [-4.013, -6.951, -1.229], [0.0, 0.0, -1.229], [0.0, -6.951, -1.229], [-2.007, -3.476, -1.229], [-6.02, -3.476, -1.229], [-4.013, 0.0, 1.229], [-4.013, -6.951, 1.229], [0.0, 0.0, 1.229], [0.0, -6.951, 1.229], [-2.007, -3.476, 1.229], [-6.02, -3.476, 1.229], [0.0, -9.268, 2.048], [-2.007, -5.793, 2.048], [-4.013, -9.268, 2.048], [-6.02, -5.793, 2.048], [0.0, -2.317, 2.048], [-4.013, -2.317, 2.048], [0.0, -9.268, 4.506], [-2.007, -5.793, 4.506], [-4.013, -9.268, 4.506], [-6.02, -5.793, 4.506], [0.0, -2.317, 4.506], [-4.013, -2.317, 4.506], [-6.02, -8.11, 5.325], [0.0, -4.634, 5.325], [-2.007, -8.11, 5.325], [-4.013, -4.634, 5.325], [-6.02, -1.158, 5.325], [-2.007, -1.158, 5.325], [-6.016, -8.096, 7.742], [-2.006, -8.082, 7.758], [-0.035, -4.614, 7.764], [-4.105, -4.626, 7.816], [-6.035, -1.127, 7.829], [0.017, -6.947, 8.557], [-4.028, -6.962, 8.612], [-2.014, -10.367, 8.634], [-6.013, -10.355, 8.648], [-2.069, -3.583, 8.75], [-2.003, -1.194, 7.898], [-6.123, -3.43, 8.726], [0.112, -7.187, 11.01], [-1.88, -5.002, 11.0], [-2.08, -9.782, 11.052], [-4.068, -7.133, 11.086], [0.768, -3.322, 11.096], [-5.891, -9.877, 11.1], [-4.173, -3.171, 11.183], [-1.821, -1.37, 11.149], [-1.972, -7.597, 12.194], [-0.013, -9.336, 12.134], [-6.004, -7.697, 12.343], [0.088, -5.219, 12.397], [-3.765, -5.168, 12.498], [-3.964, -9.32, 12.385], [0.218, -1.462, 12.513], [-3.783, -1.205, 12.582], [-1.873, -3.259, 12.734], [-5.826, -3.249, 12.882], [-5.88, -5.484, 13.73], [-5.85, -1.063, 13.853], [0.065, -7.44, 13.808], [-1.875, -9.49, 13.857], [-3.883, -7.369, 13.85], [-5.96, -9.615, 13.859], [-1.839, -5.386, 13.944], [-1.817, -1.137, 13.954], [-3.822, -3.224, 14.1], [0.136, -3.334, 14.079], [-5.917, -7.492, 15.214], [-3.903, -9.453, 15.271], [0.192, -5.462, 15.322], [-3.894, -5.39, 15.342], [0.185, -1.179, 15.358], [-3.863, -1.07, 15.389], [0.105, -9.476, 15.351], [-1.874, -7.445, 15.314], [-1.843, -3.276, 15.49], [-5.861, -3.318, 15.475], [-1.85, -5.382, 16.795], [-1.852, -1.15, 16.788], [-3.86, -3.269, 16.841], [-5.875, -5.429, 16.784], [0.145, -7.45, 16.794], [-1.896, -9.457, 16.792], [-5.872, -1.172, 16.771], [0.16, -3.308, 16.838], [-3.906, -7.456, 16.769], [-5.887, -9.495, 16.764], [-3.866, -5.433, 18.25], [-3.878, -1.095, 18.181], [-5.868, -3.316, 18.241], [0.153, -5.424, 18.28], [-1.888, -7.414, 18.23], [-3.892, -9.542, 18.217], [0.151, -1.134, 18.182], [-1.843, -3.262, 18.24], [-5.888, -7.469, 18.276], [0.132, -9.504, 18.216], [-1.836, -5.363, 19.683], [-1.868, -1.12, 19.639], [-3.856, -3.258, 19.625], [-5.864, -5.414, 19.674], [0.114, -7.474, 19.708], [-1.882, -9.489, 19.696], [-5.894, -1.184, 19.644], [0.152, -3.249, 19.65], [-3.869, -7.522, 19.689], [-5.897, -9.524, 19.684]]}}, {"contact_face": "(111)", "contact_strains_percent": [-1.4, -1.4], "area_angstrom2": 97.6, "formula": "Ga49Ge103Ni56", "electron_barrier_eV": 0.63, "hole_barrier_eV": 0.02, "interface_energy_J_per_m2": 0.95, "rough_electron_barriers_at_the_semiconductors_upper_and_lower_faces_from_the_field_in_its_middle_eV": [0.54, 0.72], "k_mesh": [4, 4, 1], "largest_force_eV_per_angstrom": 0.045, "relaxation_settled": true, "thickest_mixed_layer_angstrom": 0.9, "contact_atoms": 105, "contact_atoms_over_3.6_angstrom_from_the_semiconductors": 63, "structure_from_the_learned_potential": {"lattice_angstrom": [[-2.007, 10.427, 0.0], [-8.027, -6.951, 0.0], [4.145, 0.323, 36.709]], "species": ["Ga", "Ga", "Ga", "Ga", "Ga", "Ga", "Ga", "Ni", "Ni", "Ni", "Ni", "Ni", "Ni", "Ga", "Ga", "Ga", "Ga", "Ga", "Ga", "Ga", "Ni", "Ni", "Ni", "Ni", "Ni", "Ni", "Ni", "Ge", "Ge", "Ge", "Ge", "Ni", "Ge", "Ni", "Ge", "Ge", "Ge", "Ge", "Ge", "Ge", "Ge", "Ge", "Ge", "Ge", "Ge", "Ge", "Ge", "Ge", "Ge", "Ge", "Ge", "Ge", "Ge", "Ge", "Ge", "Ge", "Ge", "Ge", "Ge", "Ge", "Ge", "Ge", "Ge", "Ge", "Ge", "Ge", "Ge", "Ge", "Ge", "Ge", "Ge", "Ge", "Ge", "Ge", "Ge", "Ge", "Ge", "Ge", "Ge", "Ge", "Ge", "Ge", "Ge", "Ge", "Ge", "Ge", "Ge", "Ge", "Ge", "Ge", "Ge", "Ge", "Ge", "Ge", "Ge", "Ge", "Ge", "Ge", "Ge", "Ge", "Ge", "Ge", "Ge", "Ge", "Ge", "Ge", "Ge", "Ge", "Ge", "Ge", "Ge", "Ge", "Ge", "Ge", "Ge", "Ge", "Ge", "Ge", "Ge", "Ge", "Ge", "Ge", "Ge", "Ge", "Ge", "Ge", "Ge", "Ge", "Ge", "Ge", "Ge", "Ge", "Ni", "Ni", "Ni", "Ni", "Ni", "Ni", "Ga", "Ga", "Ga", "Ga", "Ga", "Ga", "Ga", "Ni", "Ni", "Ni", "Ni", "Ni", "Ni", "Ni", "Ga", "Ga", "Ga", "Ga", "Ga", "Ga", "Ga", "Ni", "Ni", "Ni", "Ni", "Ni", "Ni", "Ni", "Ga", "Ga", "Ga", "Ga", "Ga", "Ga", "Ga", "Ni", "Ni", "Ni", "Ni", "Ni", "Ni", "Ni", "Ga", "Ga", "Ga", "Ga", "Ga", "Ga", "Ga", "Ni", "Ni", "Ni", "Ni", "Ni", "Ni", "Ni", "Ga", "Ga", "Ga", "Ga", "Ga", "Ga", "Ga", "Ni", "Ni", "Ni", "Ni", "Ni", "Ni", "Ni"], "cartesian_positions_angstrom": [[-3.875, 7.465, -15.489], [-4.98, -0.48, -15.424], [-4.372, 3.449, -15.426], [-1.318, 1.048, -15.418], [-8.153, 1.968, -15.312], [-5.618, -4.436, -15.357], [-8.823, -2.099, -15.357], [-9.083, 4.113, -14.698], [-1.624, 7.014, -14.618], [-5.279, 5.621, -14.614], [-6.501, -2.221, -14.555], [-5.824, 1.644, -14.451], [-2.692, -0.794, -14.486], [-7.888, -4.144, -13.838], [-4.235, -2.687, -13.797], [-6.907, 3.94, -13.694], [-2.947, 5.203, -13.792], [-3.459, 1.435, -13.785], [-2.303, 9.102, -13.696], [-7.364, -0.002, -13.63], [-4.007, 7.35, -13.064], [-4.622, 3.538, -13.026], [-4.957, -0.501, -12.954], [-1.004, 0.784, -12.914], [-2.103, 3.173, -12.905], [-8.523, -1.847, -12.72], [-8.187, 2.192, -12.542], [-6.336, -2.27, -12.085], [-2.455, -0.997, -12.064], [-5.265, 5.611, -12.059], [-5.87, 1.818, -11.948], [-8.067, -4.248, -11.493], [-8.727, 0.207, -11.248], [-6.661, 3.948, -11.232], [-9.28, 3.867, -11.178], [-2.247, 1.764, -11.124], [-2.088, 4.549, -11.055], [-3.221, 6.89, -10.893], [-5.764, -4.351, -10.851], [-4.242, 0.223, -10.797], [-6.091, 3.539, -8.898], [-8.017, 0.016, -8.765], [-9.977, 3.466, -8.728], [-2.011, 3.519, -8.686], [-3.944, 6.953, -8.546], [-5.997, -3.584, -8.536], [-4.091, -0.009, -8.403], [-1.968, 1.149, -7.834], [-8.002, -2.296, -7.835], [-6.09, 1.268, -7.813], [-4.083, 4.597, -7.812], [-1.941, 8.126, -7.776], [-4.005, -2.368, -7.781], [-8.012, 4.552, -7.721], [-8.027, -2.317, -5.325], [-2.007, 8.11, -5.325], [-6.02, 1.158, -5.325], [-8.027, 4.634, -5.325], [-2.007, 1.158, -5.325], [-4.013, 4.634, -5.325], [-4.013, -2.317, -5.325], [-6.02, -1.158, -4.506], [-8.027, 2.317, -4.506], [-4.013, 2.317, -4.506], [-6.02, 5.793, -4.506], [-8.027, -4.634, -4.506], [-2.007, 5.793, -4.506], [-2.007, -1.158, -4.506], [-6.02, -1.158, -2.048], [-8.027, 2.317, -2.048], [-4.013, 2.317, -2.048], [-6.02, 5.793, -2.048], [-8.027, -4.634, -2.048], [-2.007, 5.793, -2.048], [-2.007, -1.158, -2.048], [-4.013, 0.0, -1.229], [-6.02, 3.476, -1.229], [-2.007, 3.476, -1.229], [-4.013, 6.951, -1.229], [-6.02, -3.476, -1.229], [-8.027, 0.0, -1.229], [-2.007, 10.427, -1.229], [-4.013, 0.0, 1.229], [-6.02, 3.476, 1.229], [-2.007, 3.476, 1.229], [-4.013, 6.951, 1.229], [-6.02, -3.476, 1.229], [-8.027, 0.0, 1.229], [0.0, 0.0, 1.229], [-2.007, 1.158, 2.048], [-4.013, 4.634, 2.048], [-8.027, -2.317, 2.048], [-2.007, 8.11, 2.048], [-4.013, -2.317, 2.048], [-6.02, 1.158, 2.048], [-8.027, 4.634, 2.048], [-2.007, 1.158, 4.506], [-4.013, 4.634, 4.506], [-8.027, -2.317, 4.506], [-2.007, 8.11, 4.506], [-4.013, -2.317, 4.506], [-6.02, 1.158, 4.506], [-8.027, 4.634, 4.506], [-8.027, -4.634, 5.325], [-2.007, 5.793, 5.325], [-6.02, -1.158, 5.325], [-8.027, 2.317, 5.325], [-2.007, -1.158, 5.325], [-4.013, 2.317, 5.325], [-6.02, 5.793, 5.325], [-6.038, -1.09, 7.755], [-8.082, -4.682, 7.755], [-5.959, 5.776, 7.756], [-8.06, 2.38, 7.802], [-2.046, -1.213, 7.803], [-1.942, 5.79, 7.802], [-6.027, -3.474, 8.318], [-8.006, 0.096, 8.685], [-3.948, 6.886, 8.687], [-0.096, -0.025, 8.692], [-1.92, 3.51, 8.758], [-6.101, 3.541, 8.76], [-4.033, -0.098, 8.763], [-4.019, 2.318, 7.95], [-6.029, -3.482, 10.707], [-8.638, -3.145, 11.043], [-7.031, 4.519, 11.04], [-4.425, -1.402, 11.039], [-3.503, 6.31, 11.161], [-7.74, 0.747, 11.165], [-0.812, -0.134, 11.171], [-4.009, 2.304, 11.266], [-2.331, -1.936, 12.118], [-8.539, 2.971, 12.113], [-1.187, 5.894, 12.117], [-1.652, 1.949, 12.192], [-4.889, 4.536, 12.164], [-5.513, 0.432, 12.175], [-2.011, 8.107, 12.681], [-6.893, -1.44, 12.751], [-5.825, 6.663, 12.743], [-7.372, -5.259, 12.755], [-6.267, 2.595, 12.885], [-3.148, 0.21, 12.906], [-2.643, 4.114, 12.901], [-7.127, 4.734, 13.716], [-3.467, 6.343, 13.723], [-4.571, -1.61, 13.727], [-7.782, 0.769, 13.73], [-8.391, -3.168, 13.742], [-0.809, -0.178, 13.747], [-4.018, 2.304, 13.833], [-6.029, -3.492, 14.394], [-4.303, 8.472, 14.59], [-8.572, 2.946, 14.584], [-1.193, 5.935, 14.587], [-5.474, 0.483, 14.632], [-4.861, 4.479, 14.62], [-1.724, 1.954, 14.657], [-3.173, 0.154, 15.501], [-7.41, -5.29, 15.327], [-2.589, 4.122, 15.492], [-5.784, 6.638, 15.316], [-6.898, -1.395, 15.324], [-2.012, 8.108, 15.345], [-6.298, 2.641, 15.466], [-4.61, -1.667, 16.243], [-0.829, -0.155, 16.25], [-4.017, 2.304, 16.325], [-7.157, 4.793, 16.232], [-8.326, -3.178, 16.253], [-3.481, 6.318, 16.23], [-7.75, 0.774, 16.226], [-1.74, 1.964, 17.183], [-6.027, -3.497, 17.0], [-9.231, -1.021, 17.098], [-4.305, 8.486, 17.111], [-5.461, 0.482, 17.13], [-8.56, 2.938, 17.1], [-4.859, 4.475, 17.113], [-3.168, 0.15, 18.009], [-7.434, -5.307, 17.867], [-2.592, 4.128, 18.0], [-5.762, 6.632, 17.863], [-6.906, -1.371, 17.857], [-2.012, 8.109, 17.894], [-6.292, 2.64, 17.958], [-8.313, -3.181, 18.782], [-4.635, -1.687, 18.775], [-7.737, 0.783, 18.727], [-0.824, -0.15, 18.768], [-4.003, 2.292, 18.845], [-7.175, 4.798, 18.754], [-3.489, 6.329, 18.748], [-1.739, 1.976, 19.695], [-6.026, -3.499, 19.648], [-9.225, -1.022, 19.594], [-4.328, 8.484, 19.623], [-5.445, 0.476, 19.625], [-8.573, 2.938, 19.628], [-4.87, 4.464, 19.584], [-6.922, -1.323, 20.326], [-3.193, 0.157, 20.56], [-6.275, 2.644, 20.449], [-7.454, -5.346, 20.348], [-2.609, 4.134, 20.544], [-5.705, 6.617, 20.351], [-2.046, 8.079, 20.386]]}, "structure_relaxed_in_r2scan": {"lattice_angstrom": [[-2.007, 10.427, 0.0], [-8.027, -6.951, 0.0], [4.162, 0.312, 36.676]], "species": ["Ga", "Ga", "Ga", "Ga", "Ga", "Ga", "Ga", "Ni", "Ni", "Ni", "Ni", "Ni", "Ni", "Ga", "Ga", "Ga", "Ga", "Ga", "Ga", "Ga", "Ni", "Ni", "Ni", "Ni", "Ni", "Ni", "Ni", "Ge", "Ge", "Ge", "Ge", "Ni", "Ge", "Ni", "Ge", "Ge", "Ge", "Ge", "Ge", "Ge", "Ge", "Ge", "Ge", "Ge", "Ge", "Ge", "Ge", "Ge", "Ge", "Ge", "Ge", "Ge", "Ge", "Ge", "Ge", "Ge", "Ge", "Ge", "Ge", "Ge", "Ge", "Ge", "Ge", "Ge", "Ge", "Ge", "Ge", "Ge", "Ge", "Ge", "Ge", "Ge", "Ge", "Ge", "Ge", "Ge", "Ge", "Ge", "Ge", "Ge", "Ge", "Ge", "Ge", "Ge", "Ge", "Ge", "Ge", "Ge", "Ge", "Ge", "Ge", "Ge", "Ge", "Ge", "Ge", "Ge", "Ge", "Ge", "Ge", "Ge", "Ge", "Ge", "Ge", "Ge", "Ge", "Ge", "Ge", "Ge", "Ge", "Ge", "Ge", "Ge", "Ge", "Ge", "Ge", "Ge", "Ge", "Ge", "Ge", "Ge", "Ge", "Ge", "Ge", "Ge", "Ge", "Ge", "Ge", "Ge", "Ge", "Ge", "Ge", "Ge", "Ni", "Ni", "Ni", "Ni", "Ni", "Ni", "Ga", "Ga", "Ga", "Ga", "Ga", "Ga", "Ga", "Ni", "Ni", "Ni", "Ni", "Ni", "Ni", "Ni", "Ga", "Ga", "Ga", "Ga", "Ga", "Ga", "Ga", "Ni", "Ni", "Ni", "Ni", "Ni", "Ni", "Ni", "Ga", "Ga", "Ga", "Ga", "Ga", "Ga", "Ga", "Ni", "Ni", "Ni", "Ni", "Ni", "Ni", "Ni", "Ga", "Ga", "Ga", "Ga", "Ga", "Ga", "Ga", "Ni", "Ni", "Ni", "Ni", "Ni", "Ni", "Ni", "Ga", "Ga", "Ga", "Ga", "Ga", "Ga", "Ga", "Ni", "Ni", "Ni", "Ni", "Ni", "Ni", "Ni"], "cartesian_positions_angstrom": [[-3.895, 7.469, -15.482], [-4.988, -0.471, -15.412], [-4.381, 3.442, -15.395], [-1.332, 1.063, -15.393], [-8.165, 1.968, -15.283], [-5.626, -4.422, -15.347], [-8.84, -2.115, -15.321], [-9.091, 4.123, -14.707], [-1.648, 6.996, -14.636], [-5.286, 5.611, -14.607], [-6.514, -2.194, -14.545], [-5.843, 1.642, -14.428], [-2.674, -0.796, -14.489], [-7.873, -4.146, -13.832], [-4.236, -2.675, -13.79], [-6.923, 3.948, -13.654], [-2.962, 5.224, -13.755], [-3.48, 1.408, -13.778], [-2.305, 9.078, -13.672], [-7.398, 0.014, -13.608], [-4.027, 7.348, -13.051], [-4.621, 3.534, -13.001], [-4.997, -0.482, -12.936], [-0.968, 0.78, -12.907], [-2.12, 3.168, -12.965], [-8.522, -1.858, -12.744], [-8.204, 2.209, -12.492], [-6.345, -2.298, -12.096], [-2.473, -0.97, -12.067], [-5.279, 5.614, -12.031], [-5.896, 1.807, -11.934], [-8.09, -4.195, -11.485], [-8.72, 0.195, -11.215], [-6.66, 3.941, -11.208], [-9.267, 3.905, -11.151], [-2.261, 1.763, -11.149], [-2.056, 4.507, -11.046], [-3.212, 6.871, -10.894], [-5.763, -4.343, -10.83], [-4.264, 0.212, -10.786], [-6.083, 3.539, -8.885], [-8.004, 0.01, -8.751], [-9.974, 3.47, -8.718], [-2.011, 3.523, -8.652], [-3.945, 6.957, -8.547], [-5.989, -3.58, -8.508], [-4.089, -0.003, -8.391], [-1.965, 1.149, -7.834], [-7.99, -2.298, -7.83], [-6.086, 1.272, -7.807], [-4.083, 4.603, -7.812], [-1.936, 8.12, -7.778], [-3.996, -2.365, -7.78], [-8.002, 4.547, -7.715], [-8.027, -2.317, -5.325], [-2.007, 8.11, -5.325], [-6.02, 1.158, -5.325], [-8.027, 4.634, -5.325], [-2.007, 1.158, -5.325], [-4.013, 4.634, -5.325], [-4.013, -2.317, -5.325], [-6.02, -1.158, -4.506], [-8.027, 2.317, -4.506], [-4.013, 2.317, -4.506], [-6.02, 5.793, -4.506], [-8.027, -4.634, -4.506], [-2.007, 5.793, -4.506], [-2.007, -1.158, -4.506], [-6.02, -1.158, -2.048], [-8.027, 2.317, -2.048], [-4.013, 2.317, -2.048], [-6.02, 5.793, -2.048], [-8.027, -4.634, -2.048], [-2.007, 5.793, -2.048], [-2.007, -1.158, -2.048], [-4.013, 0.0, -1.229], [-6.02, 3.476, -1.229], [-2.007, 3.476, -1.229], [-4.013, 6.951, -1.229], [-6.02, -3.476, -1.229], [-8.027, 0.0, -1.229], [-2.007, 10.427, -1.229], [-4.013, 0.0, 1.229], [-6.02, 3.476, 1.229], [-2.007, 3.476, 1.229], [-4.013, 6.951, 1.229], [-6.02, -3.476, 1.229], [-8.027, 0.0, 1.229], [0.0, 0.0, 1.229], [-2.007, 1.158, 2.048], [-4.013, 4.634, 2.048], [-8.027, -2.317, 2.048], [-2.007, 8.11, 2.048], [-4.013, -2.317, 2.048], [-6.02, 1.158, 2.048], [-8.027, 4.634, 2.048], [-2.007, 1.158, 4.506], [-4.013, 4.634, 4.506], [-8.027, -2.317, 4.506], [-2.007, 8.11, 4.506], [-4.013, -2.317, 4.506], [-6.02, 1.158, 4.506], [-8.027, 4.634, 4.506], [-8.027, -4.634, 5.325], [-2.007, 5.793, 5.325], [-6.02, -1.158, 5.325], [-8.027, 2.317, 5.325], [-2.007, -1.158, 5.325], [-4.013, 2.317, 5.325], [-6.02, 5.793, 5.325], [-6.051, -1.099, 7.758], [-8.073, -4.685, 7.756], [-5.965, 5.788, 7.756], [-8.068, 2.374, 7.814], [-2.04, -1.214, 7.816], [-1.95, 5.799, 7.815], [-6.029, -3.477, 8.297], [-8.006, 0.089, 8.684], [-3.952, 6.886, 8.686], [-0.091, -0.024, 8.689], [-1.894, 3.514, 8.746], [-6.115, 3.559, 8.743], [-4.043, -0.126, 8.753], [-4.018, 2.317, 8.01], [-6.027, -3.49, 10.692], [-8.629, -3.149, 11.037], [-7.021, 4.525, 11.016], [-4.447, -1.414, 11.03], [-3.493, 6.313, 11.162], [-7.746, 0.76, 11.162], [-0.812, -0.135, 11.165], [-4.011, 2.319, 11.254], [-2.35, -1.922, 12.114], [-8.527, 2.981, 12.098], [-1.202, 5.887, 12.117], [-1.651, 1.944, 12.18], [-4.904, 4.553, 12.166], [-5.535, 0.421, 12.17], [-2.015, 8.118, 12.655], [-6.898, -1.444, 12.733], [-5.83, 6.666, 12.715], [-7.369, -5.244, 12.721], [-6.261, 2.597, 12.87], [-3.156, 0.226, 12.889], [-2.657, 4.108, 12.881], [-7.136, 4.727, 13.715], [-3.468, 6.361, 13.668], [-4.557, -1.599, 13.707], [-7.793, 0.768, 13.676], [-8.408, -3.148, 13.73], [-0.8, -0.174, 13.692], [-4.017, 2.308, 13.794], [-6.032, -3.485, 14.375], [-4.304, 8.482, 14.587], [-8.575, 2.945, 14.574], [-1.197, 5.937, 14.585], [-5.479, 0.493, 14.629], [-4.853, 4.475, 14.615], [-1.729, 1.941, 14.651], [-3.193, 0.14, 15.502], [-7.4, -5.276, 15.261], [-2.568, 4.107, 15.475], [-5.791, 6.624, 15.24], [-6.888, -1.396, 15.273], [-2.007, 8.107, 15.279], [-6.309, 2.663, 15.442], [-4.608, -1.676, 16.234], [-0.821, -0.154, 16.212], [-4.023, 2.305, 16.302], [-7.156, 4.797, 16.227], [-8.325, -3.183, 16.244], [-3.481, 6.326, 16.198], [-7.76, 0.771, 16.197], [-1.752, 1.945, 17.191], [-6.029, -3.495, 16.986], [-9.242, -1.038, 17.103], [-4.298, 8.501, 17.122], [-5.475, 0.48, 17.132], [-8.549, 2.936, 17.11], [-4.846, 4.486, 17.114], [-3.177, 0.145, 17.995], [-7.434, -5.301, 17.825], [-2.586, 4.119, 17.99], [-5.758, 6.636, 17.818], [-6.906, -1.37, 17.825], [-2.003, 8.108, 17.855], [-6.283, 2.645, 17.936], [-8.298, -3.165, 18.786], [-4.634, -1.702, 18.794], [-7.725, 0.773, 18.693], [-0.807, -0.138, 18.73], [-3.997, 2.29, 18.84], [-7.179, 4.801, 18.759], [-3.498, 6.34, 18.712], [-1.737, 1.972, 19.689], [-6.027, -3.507, 19.628], [-9.231, -1.022, 19.582], [-4.319, 8.484, 19.61], [-5.451, 0.483, 19.608], [-8.568, 2.924, 19.615], [-4.855, 4.465, 19.564], [-6.917, -1.326, 20.308], [-3.208, 0.14, 20.54], [-6.268, 2.659, 20.442], [-7.452, -5.355, 20.305], [-2.599, 4.12, 20.577], [-5.702, 6.614, 20.306], [-2.054, 8.074, 20.356]]}}], "notes_on_the_results": {"notes": ["at electron barriers under 0.28 eV the Fermi level is inside r²SCAN's own conduction band, whose electrons may hold the barrier up", "at hole barriers under 0.02 eV the Fermi level is inside r²SCAN's own valence band, whose holes may hold the barrier up", "the search could add or remove atoms at the chemical potentials given, as if from a reservoir, and the interface energy includes what that gained; had the two crystals been their only source, with pure elements left over, the same cells would give 1.00 J/m², or less if those elements reacted in turn"]}, "run_times": ["structure search with the learned potential PET-MAD, 4 runs (87 to 208 atoms): 442 to 1,302 s each on 16 vCPUs (AMD EPYC).", "r²SCAN relaxation in our DFT code, 3 runs (87 to 179 atoms): 88 to 387 s each on 16 vCPUs (AMD EPYC).", "r²SCAN single point in our DFT code (90 atoms): 322 s on 16 vCPUs (AMD EPYC).", "r²SCAN single point in our DFT code (87 atoms): 85 s on 16 vCPUs (AMD EPYC).", "r²SCAN single point in our DFT code, 2 runs (179 to 208 atoms): 278 to 427 s each on 60 vCPUs (AMD EPYC, Intel Xeon).", "r²SCAN relaxation in our DFT code (208 atoms): 161 s on 60 vCPUs (AMD EPYC)."]}